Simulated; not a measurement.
{"formula": "Cd3MnCl8", "space_group": "R-3m", "property": "refractive index and optical absorption", "method": {"name": "r²SCAN+U+rVV10 by independent particles, moved to HSE06's gap, without excitons, local fields, phonons or spin–orbit coupling", "program": "dft", "known_error": "We have no test on magnets, and in our tests on 54 other crystals with direct gaps over 1.2 eV, it missed the refractive index measured below the gap by 3% on average."}, "notes": ["In a magnet one shift for all transitions is crude, and those within an ion's own shell, which colour many such crystals, are missing. Local fields would lower the index and the absorption most for light polarised perpendicular to its layers. In our tests on four layered semiconductors, that index less the one within the layers was 0.2 to 0.6 too high, so a large birefringence may be half the real one, and a small one many times too small or of the wrong sign.", "The onsets share the error of HSE06's gap. We have no test on such salts of divalent manganese, and in our tests on ten ionic halides without moments, to which it gave 4 to 6 eV, HSE06 was 1.1 to 2.6 eV narrower than the measured band gap.", "The remaining notes are on the crystal's structure and ground state.", "In our tests on five chlorides and bromides, the gap in r²SCAN with a U was up to 1.5 eV too narrow.", "r²SCAN+U+rVV10 can choose the wrong magnetic order, or give one to a crystal that really has none."], "values": {"refractive_index_at_long_wavelengths": 1.84, "electronic_permittivity": 3.38, "refractive_index_at_589_nm": 1.87, "refractive_index_at_589_nm_by_polarisation": {"across c": 1.89, "along c": 1.84}, "birefringence_at_long_wavelengths": 0.044, "birefringence_at_589_nm": 0.048, "abbe_number": 38, "onset_of_direct_absorption_at_1_per_μm_eV": 5.29, "onset_above_band_gap_eV": 0.98, "onset_of_direct_absorption_at_10_per_μm_eV": 5.97, "direct_absorption_at_589_nm_per_μm": 0, "efficiency_of_an_ideal_solar_cell_0.5_μm_thick_by_direct_absorption_percent": 0.0}, "structure": {"cell": {"a": 7.6, "c": 17.451}, "sites": [["Cd", "9d", 0.5, 0, 0.5], ["Mn", "3b", 0, 0, 0.5], ["Cl", "6c", 0, 0, 0.249], ["Cl", "18h", 0.162, 0.838, 0.5813]], "relaxed_in": "r²SCAN+U+rVV10 (U = 1.7 eV on Mn)", "starting_structure": "a calculated one from the Alexandria database"}, "ground_state": {"method": "r²SCAN+U+rVV10", "program": "dft", "energy_above_hull_meV_per_atom": 3, "magnetic_order": "antiferromagnetic"}, "notes_on_the_results": {"notes": ["Every transition is moved up by 0.79 eV, which makes the least direct gap 4.32 eV, as in HSE06. That is also its band gap.", "The transition across r²SCAN+U+rVV10's least direct gap is forbidden or nearly so: its Kane energy 2|p|²/m is under 0.01 eV. The first transition at that point whose mean Kane energy is 1 eV or more lies 0.94 eV higher.", "Direct absorption that is under 1 per μm, but can still matter in a thick piece, begins at the least direct gap of 4.32 eV.", "Some polarisation reaches 1 per μm at 5.24 eV, and at 5.58 eV all of them do, a spread of 0.34 eV. By axis, it is first reached at 5.58 eV across c and 5.24 eV along c.", "Up to 11 eV, the mean ε₂, smoothed by 0.1 eV, has peaks of 4.2 at 7.5 eV and 5.0 at 9.3 eV.", "The remaining notes are on the crystal's structure and ground state.", "The crystal's relaxation began in space group C2/m with 12 atoms in the primitive cell, and ended within 0.03 Å of the higher symmetry of space group R-3m.", "The spins lie 7.3 Å or more apart and hardly couple, so they would be paramagnetic at all but the lowest temperatures."]}, "run_times": {"this_property": ["HSE06 single point with band energies (24 atoms, 12 k-points, bands at 7 k-points, spin-polarised): 2.5 min on 16 vCPUs (Intel Xeon).", "r²SCAN+U+rVV10 single point with independent-particle optics (24 atoms, 72 k-points, 36-point k-mesh for the optics, 248 bands, k·p interpolation between the k-points, spin-polarised): 3.6 min on 16 vCPUs (Intel Xeon).", "r²SCAN+U+rVV10 single point with independent-particle optics (24 atoms, 72 k-points, 1 k-point for the optics, 64 empty bands, spin-polarised): 93 s on 16 vCPUs (Intel Xeon).", "Together these used 2.0 vCPU-hours."]}}